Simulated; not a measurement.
{"formula": "Y3RhIr2InSn2", "space_group": "Amm2", "property": "orbital make-up of the electronic states", "method": {"name": "r²SCAN, with Löwdin's projections of the states", "program": "our DFT code", "known_error": "In our tests on 61 crystals, our DFT code and VASP agreed within 0.05 eV on a centre and 1 point on a share nine times in ten, but another choice of orbitals often changes a share by 10 to 60% of itself, and typically moves a centre by 0.1 eV, or by 0.3 for an early metal's d and 0.7 for a metal's p."}, "notes": ["Our DFT code projects the states on free atoms' orbitals, made orthogonal by Löwdin's method, and our own script averages over energy, so counts and shares are approximate.", "A shell's centre is the mean energy of the middle 80% of its filled states, over all its element's atoms, and its marks are the means around their 10% and 90% points. Its count includes its share of the bonds, so a formally empty shell has one too.", "Energies are from the Fermi level, and states are counted down to −12 eV, or −17 for Y 4d, In 5s, In 5p, Sn 5s and Sn 5p. A shell may have gaps between its marks, so its centre is a mean and needn't be a level. Weight in a distant band can pull a mark far out, and the centre too.", "Densities of states are of both spins, and are converged to about 5%, except beside narrow peaks and in dips. Those at the Fermi level are averaged over about 0.1 eV, so beside a steep edge they take in its tail.", "The rest of the states lies in shells that aren't named, such as most elements' outer s, or in no orbital, as between the atoms. Most metals' empty p shells aren't projected on, so their neighbours' counts and shares take in part of that weight.", "The d shell of Y is wide enough to take in part of the neighbours' states, so its weight in the filled states and at the Fermi level can be too high.", "These states are calculated without spin–orbit coupling, which would split In 5p, Ir 5d and Sn 5p."], "values": {"filled_shells": {"Y 4d": {"electrons_per_atom": 2.1, "centre_eV": -2.56, "lower_mark_eV": -6.0, "upper_mark_eV": -0.4}, "Rh 4d": {"electrons_per_atom": 8.5, "centre_eV": -2.44, "lower_mark_eV": -4.1, "upper_mark_eV": -1.2}, "Ir 5d": {"electrons_per_atom": 8.2, "centre_eV": -2.36, "lower_mark_eV": -3.6, "upper_mark_eV": -1.1}, "In 5s": {"electrons_per_atom": 1.1, "centre_eV": -5.99, "lower_mark_eV": -7.4, "upper_mark_eV": -2.1}, "In 5p": {"electrons_per_atom": 2.1, "centre_eV": -2.64, "lower_mark_eV": -5.7, "upper_mark_eV": -0.4}, "Sn 5s": {"electrons_per_atom": 1.3, "centre_eV": -7.95, "lower_mark_eV": -9.3, "upper_mark_eV": -3.5}, "Sn 5p": {"electrons_per_atom": 2.7, "centre_eV": -3.09, "lower_mark_eV": -5.4, "upper_mark_eV": -0.5}}, "states_at_the_fermi_level_per_eV_per_atom": 0.77, "mean_states_per_eV_per_atom_in_ranges_from_the_fermi_level": {"−1.5 to 0 eV": 0.59, "−0.3 to 0 eV": 0.61, "0 to 0.3 eV": 0.62, "0 to 1.5 eV": 0.38}, "shares_at_the_fermi_level_percent": {"Y 4d": 36, "Sn 5p": 18, "Ir 5d": 15, "In 5p": 12, "Rh 4d": 8, "Sn 5s": 1, "the rest": 9}, "states_at_the_fermi_level_per_eV_per_atom_of_its_element": {"Y 4d": 0.84, "Rh 4d": 0.54, "Ir 5d": 0.52, "In 5s": 0.029, "In 5p": 0.85, "Sn 5s": 0.033, "Sn 5p": 0.62}}, "structure": {"cell": {"a": 3.852, "b": 13.015, "c": 7.554}, "sites": [["Y", "2a", 0, 0, 0], ["Y", "4d", 0, 0.2041, 0.388], ["Rh", "2a", 0, 0, 0.5977], ["Ir", "4e", 0.5, 0.1684, 0.0882], ["In", "2b", 0.5, 0, 0.3321], ["Sn", "4e", 0.5, 0.1291, 0.7207]], "relaxed_in": "r²SCAN", "starting_structure": "a calculated one from the Open Quantum Materials Database"}, "ground_state": {"method": "r²SCAN", "program": "our DFT code", "energy_above_hull_meV_per_atom": 4, "magnetic_order": "none"}, "notes_on_the_results": {"notes": ["Within 1.5 eV of the Fermi level the density of states, per eV and atom and averaged over about 0.1 eV, is highest (0.78) at +0.05 eV. Within 1.5 eV of the Fermi level it is lowest (0.20) at +1.20 eV."]}, "run_times": {"this_property": ["Our DFT code, r²SCAN single point with density of states (9 atoms, 324 k-points, 1,700-point k-mesh for the density of states): 43 s on 16 vCPUs (AMD EPYC)."]}}